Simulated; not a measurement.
{"series": "V adatoms on metals' hcp (10-10) faces", "what_changes": "the substrate's metal", "about": "These values are gathered from the members' own records, and the series may have further members that aren't given here. A pair of members is compared in the methods that have both. The methods disagree on it if two put it in opposite orders, each by more than any stated margin, and it's otherwise too close to tell if one is within that margin. Signs are counted likewise. A percentage is null where the mean size is within the margin. Agreement between methods doesn't show that they're right.", "quantities": [{"quantity": "barrier for hopping, in the easiest direction, in eV", "methods_and_checks": ["Plane-wave PAW in the DFT code. Sites and paths were searched on a learned potential that was corrected to each member's first method, and were converged in every semilocal one, while any hybrid's values are single points. A barrier for hopping is the highest saddle on the lowest route that was found from the adatom's lowest site to a copy of it, less that site's energy. On flat faces, mostly of metals, r²SCAN+rVV10's barriers have a median error of 26% against 87 measurements, which misses our mark of 20%."], "members": [{"member": "Co(10-10)", "note": "Its own record lists a doubt.", "RPBE": 0.134, "r²SCAN+rVV10": 0.031}, {"member": "Ru(10-10)", "note": "Its own record lists a doubt.", "PBEsol": 0.282, "r²SCAN+rVV10": 0.284, "RPBE": 0.272}], "agreement": {"margin": 0.02, "r²SCAN+rVV10 against RPBE": {"on_each_member's_sign": {"agree": 2, "disagree": 0}, "on_each_pair's_order": {"agree": 1, "disagree": 0}, "mean_difference": -0.0455, "mean_absolute_difference_as_percent_of_the_mean_size": 28.3, "mean_absolute_difference_in_changes_between_members_as_percent_of_their_mean_size": 83.3}}}, {"quantity": "barrier for hopping, in any other direction, in eV", "methods_and_checks": ["Plane-wave PAW in the DFT code. Sites and paths were searched on a learned potential that was corrected to each member's first method, and were converged in every semilocal one, while any hybrid's values are single points. A barrier for hopping is the highest saddle on the lowest route that was found from the adatom's lowest site to a copy of it, less that site's energy. On flat faces, mostly of metals, r²SCAN+rVV10's barriers have a median error of 26% against 87 measurements, which misses our mark of 20%."], "members": [{"member": "Co(10-10)", "note": "Its own record lists a doubt.", "RPBE": 0.888, "r²SCAN+rVV10": 0.891}, {"member": "Ru(10-10)", "note": "Its own record lists a doubt.", "PBEsol": 0.875, "r²SCAN+rVV10": 0.962, "RPBE": 0.773}], "agreement": {"margin": 0.02, "r²SCAN+rVV10 against RPBE": {"on_each_member's_sign": {"agree": 2, "disagree": 0}, "on_each_pair's_order": {"agree": 0, "disagree": 1}, "mean_difference": 0.096, "mean_absolute_difference_as_percent_of_the_mean_size": 11.6, "mean_absolute_difference_in_changes_between_members_as_percent_of_their_mean_size": 161.7}}}, {"quantity": "adsorption energy, in eV", "methods_and_checks": ["Plane-wave PAW in the DFT code. Sites and paths were searched on a learned potential that was corrected to each member's first method, and were converged in every semilocal one, while any hybrid's values are single points. An adsorption energy is from the clean slab and the free atom, and is negative where the atom binds. Against 26 measured adsorption energies of metal atoms, nearly all on metals, r²SCAN+rVV10's median error is 26% (0.53 eV; always guessing the measured median gives 15%), and it binds too strongly in 21. That misses our mark of 10%."], "members": [{"member": "Co(10-10)", "note": "Its own record lists a doubt.", "RPBE": -4.249, "r²SCAN+rVV10": -4.33}, {"member": "Ru(10-10)", "note": "Its own record lists a doubt.", "PBEsol": -6.084, "r²SCAN+rVV10": -5.077, "RPBE": -4.926}], "agreement": {"margin": 0.02, "all methods": {"on_each_member's_sign": {"agree": 2, "disagree": 0}, "on_each_pair's_order": {"agree": 1, "disagree": 0}}, "r²SCAN+rVV10 against RPBE": {"on_each_member's_sign": {"agree": 2, "disagree": 0}, "on_each_pair's_order": {"agree": 1, "disagree": 0}, "mean_difference": -0.116, "mean_absolute_difference_as_percent_of_the_mean_size": 2.5, "mean_absolute_difference_in_changes_between_members_as_percent_of_their_mean_size": 10.3}}}]}